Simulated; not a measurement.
{"formula": "BaAuIn", "space_group": "P-62m", "property": "plasma frequency and Fermi velocity", "method": {"name": "r²SCAN", "program": "The DFT code and BoltzTraP2 26.3.1", "known_error": "In our tests on 28 metals, its plasma frequencies missed the measured ones by 13% in the median and were mostly too high, most of all in the magnets Fe and FeSn, at 1.7 and 2.6 times the measured."}, "notes": ["BoltzTraP2 interpolated the bands from 80 irreducible k-points. The sums over the Fermi surface are at 300 K, without spin–orbit coupling. The plasma frequency is Drude's, unscreened. All electrons are taken to have one mean free path λ, which isn't calculated. Correlations that make electrons heavier are left out."], "caution": "The crystal's structure or ground state is in some doubt; see the notes after the results.", "values": {"plasma_frequency_eV": 3.4, "rms_fermi_velocity_1e5_m_per_s": 4.58, "resistivity_times_mean_free_path_1e-16_ohm_m2": 21.4, "lowest_plasma_frequency_eV": 3.26, "highest_plasma_frequency_eV": 3.66, "resistivity_times_mean_free_path_along_best_axis_1e-16_ohm_m2": 16.3, "resistivity_times_mean_free_path_along_worst_axis_1e-16_ohm_m2": 25.4}, "structure": {"cell": {"a": 8.207, "c": 4.528}, "sites": [["Ba", "3f", 0.419, 0, 0], ["Au", "1a", 0, 0, 0], ["Au", "2d", "1/3", "2/3", 0.5], ["In", "3g", 0.773, 0, 0.5]], "relaxed_in": "r²SCAN", "starting_structure": "a calculated one from the Open Quantum Materials Database"}, "ground_state": {"method": "r²SCAN", "program": "dft", "energy_above_hull_meV_per_atom": 38, "magnetic_order": "none"}, "notes_on_the_results": {"notes": ["The plasma frequency is 3.26 eV in the ab plane and 3.66 along c, with a root mean square of 3.40. On their own k-mesh, these sums have 0.62 states per eV and atom at the Fermi level.", "The resistivity times λ is 25.4 × 10⁻¹⁶ Ω m² in the ab plane and 16.3 along c, with a harmonic mean of 21.4.", "The remaining notes are on the crystal's structure and ground state.", "Another structure of this formula, one built by analogy with a form of SrAuIn, in space group Pnma, lies 18 meV per atom below the crystal."]}, "run_times": {"this_property": ["r²SCAN single point with band energies (9 atoms, 225 k-points, bands at 42 k-points): 23 s on 4 vCPUs (AMD EPYC).", "r²SCAN single point with band energies, 2 runs (9 atoms, 225 k-points): 9 s (bands at 80 k-points) and 16 s (bands at 320 k-points) on 16 vCPUs (AMD EPYC).", "BoltzTraP2, band interpolation and Boltzmann transport, 2 runs (9 atoms, 6 bands): 5 s (80 irreducible k-points) and 6 s (42 irreducible k-points) on 4 vCPUs (AMD EPYC).", "Together these used 8.9 vCPU-minutes."]}}